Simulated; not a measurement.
{"formula": "RhPt12Sn3", "space_group": "P4/mmm", "property": "relaxed structure and formation energy", "method": {"name": "r²SCAN", "program": "our DFT code", "known_error": "On alloys and other crystals with few anions or none in our tests, it missed measured formation enthalpies by 0.05 eV per atom and volumes by 1.5% on average. Its competing phases and elements may have used any of our builds. Put on one zero, their energies agreed within 0.13 meV per atom in nine of ten, but about one magnetic run in fifty ended in another state."}, "notes": ["A learned potential took the relaxation's first steps, and DFT finished it. No distortion of lower symmetry was looked for, except any that an order of spins or orbitals brings, so the crystal may be unstable against one.", "The values with spin–orbit coupling rest on a further run, with no atom moved and the spins started along c. All the others leave it out. In our tests on six compounds, our DFT code and VASP differed by 0.01 eV per atom on average in the coupling's effect on the formation energy.", "The hull is built from a list of measured and predicted phases of these elements, in the same method. Most of those were relaxed by a learned potential and then loosely by DFT, which in a few left the potential's cell as it was.", "In our tests the cohesive energies of 22 transition metals missed by 0.4 eV per atom on average, and a compound carries its elements' errors in proportion.", "The states at the Fermi level are averaged over about 0.1 eV.", "A label such as Pt1 counts that element's sites, in the structure's order.", "The formation energy is relative to fcc Rh, fcc Pt and grey Sn.", "Our list of phases has no other structure of this formula, so none was compared.", "r²SCAN puts grey tin, the reference for Sn, about 0.1 eV per atom too far below white tin, the metal (against the real difference in Mehl et al., arXiv:2010.07168). So a metal's formation energy can be about 0.1 eV too high for each Sn atom, as our fit to measured intermetallics also finds, with a wide scatter. That changes its energy above the hull only where elemental Sn is a competing phase.", "A non-collinear magnetic order, of which none was calculated, may be lower.", "The magnetic orders were compared without spin–orbit coupling, which is strong on Rh, and can change which is lowest.", "r²SCAN can give a metal moments that are too large, or that the real one lacks, and can choose the wrong order."], "structure": {"cell": {"a": 3.994, "c": 16.059}, "sites": [["Rh", "1a", 0, 0, 0], ["Pt", "1c", 0.5, 0.5, 0], ["Pt", "1d", 0.5, 0.5, 0.5], ["Pt", "2h", 0.5, 0.5, 0.248], ["Pt", "4i", 0, 0.5, 0.1203], ["Pt", "4i", 0, 0.5, 0.3735], ["Sn", "1b", 0, 0, 0.5], ["Sn", "2g", 0, 0, 0.2446]], "relaxed_in": "r²SCAN", "before_relaxation": {"source": "a calculated one from the Alexandria database", "space_group": "P4/mmm", "cell": {"a": 4.03, "c": 16.136}, "sites": [["Rh", "1a", 0, 0, 0], ["Pt", "1c", 0.5, 0.5, 0], ["Pt", "1d", 0.5, 0.5, 0.5], ["Pt", "2h", 0.5, 0.5, 0.2476], ["Pt", "4i", 0, 0.5, 0.1207], ["Pt", "4i", 0, 0.5, 0.373], ["Sn", "1b", 0, 0, 0.5], ["Sn", "2g", 0, 0, 0.2444]]}}, "values": {"formation_energy_eV_per_atom": -0.266, "energy_above_hull_meV_per_atom": 35, "cohesive_energy_eV_per_atom": 5.48, "band_gap_eV": 0.0, "states_at_fermi_level_per_eV_per_atom": 0.74, "unenhanced_sommerfeld_coefficient_mJ_per_K2_per_mol_of_atoms": 1.73, "density_g_per_cm3": 18.15, "volume_Å3_per_atom": 16.01, "magnetic_order": "ferromagnetic", "kind_of_order_is_decided_in_this_method": true, "net_moment_μB_per_formula_unit": 3.36, "formation_energy_with_spin_orbit_eV_per_atom": -0.237, "band_gap_with_spin_orbit_eV": 0.0, "states_at_fermi_level_with_spin_orbit_per_eV_per_atom": 0.73, "dimensions_of_bonding": 3, "is_polar": false, "nearest_neighbours_Å": {"Pt–Pt": 2.78, "Rh–Pt": 2.78, "Pt–Sn": 2.82}, "neighbours": {"Rh": "12 Pt (8 at 2.78 and 4 at 2.82 Å) [cuboctahedron]", "Pt1": "8 Pt at 2.78 Å and 4 Rh at 2.82 Å [cuboctahedron]", "Pt2 and Pt3": "4 Sn at 2.82 Å and 8 Pt at 2.84 to 2.86 Å [cuboctahedron]", "Pt4": "2 Rh at 2.78 Å, 8 Pt (2 at 2.78, 4 at 2.82 and 2 at 2.86 Å) and 2 Sn at 2.82 Å [cuboctahedron]", "Pt5": "8 Pt (4 at 2.82, 2 at 2.84 and 2 at 2.85 Å) and 4 Sn (2 at 2.85 and 2 at 2.88 Å) [cuboctahedron]", "Sn1 and Sn2": "12 Pt at 2.82 to 2.88 Å [cuboctahedron]"}, "shortest_distances_of_other_pairs_Å": {"Rh–Sn": 3.93, "Rh–Rh": 3.99, "Sn–Sn": 3.99}, "lowest_mixture_of_other_formulas": [{"formula": "Pt3Sn", "space_group": "Pm-3m", "share_of_atoms": 0.75, "formation_energy_eV_per_atom": -0.393, "structure_is_from": "the Materials Project"}, {"formula": "RhPt3", "space_group": "I4/mmm", "share_of_atoms": 0.25, "formation_energy_eV_per_atom": -0.025, "structure_is_from": "the Materials Project"}], "energy_above_that_mixture_meV_per_atom": 35}, "run_times": {"relaxation_and_ground_state": ["The learned potential PET-MAD, first guess at the structure, which DFT may not use (16 atoms): 14 s on 4 vCPUs (Intel Xeon).", "Our DFT code, r²SCAN single point, 2 runs (16 atoms): 13 s (32 k-points, spin-polarised) and 13 s (243 k-points, light settings) on 4 vCPUs (AMD EPYC).", "Our DFT code, r²SCAN single point, 13 runs (spin-polarised): from 9 s (16 atoms, 256 k-points, light settings) to 4.2 min (32 atoms, 486 k-points) on 16 vCPUs (Intel Xeon), summing to 13 min.", "Our DFT code, r²SCAN relaxation, 2 runs (spin-polarised): 34 s (16 atoms, 196 k-points, 5 steps) and 85 s (32 atoms, 80 k-points, 4 steps) on 16 vCPUs (Intel Xeon).", "Our DFT code, r²SCAN single point with band energies (16 atoms, 972 k-points, bands at 111 k-points, spin-polarised): 82 s on 16 vCPUs (Intel Xeon).", "Our DFT code, r²SCAN single point with density of states (16 atoms, 98 k-points, 784-point k-mesh for the density of states, spin-polarised): 57 s on 16 vCPUs (Intel Xeon).", "Our DFT code, r²SCAN+SOC single point with density of states (16 atoms, 98 k-points, 784-point k-mesh for the density of states): 3.0 min on 16 vCPUs (Intel Xeon).", "Together these used 5.5 vCPU-hours."]}}